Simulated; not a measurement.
{"formula": "Ta2SeS3", "space_group": "P-6m2", "property": "Bader charges", "method": {"name": "r²SCAN+rVV10, with Bader's analysis of the density", "program": "our DFT code", "known_error": "In our tests on over 100 crystals, our DFT code's and VASP's mean charges of an element differed by 0.01 e in the median, and by about 0.3 e at most, in perchlorates, where our DFT code's match a calculation with all the electrons."}, "notes": ["Sites are numbered by element in the order of the structure's list, and are given only where an element's atoms differ by 0.05 e or more.", "A Bader charge is not an oxidation state: in a salt it's usually smaller, and in an alloy it also counts how the atoms share the space.", "Our own script averages the atoms' charges, and gives any maximum of the density on a bond between two like atoms of a non-metal or metalloid to those atoms.", "Electrons between the atoms, as in an electride, count as an atom's unless the density has a maximum there.", "The values leave out spin–orbit coupling.", "The remaining notes are on the crystal's structure and ground state.", "The magnetic orders were compared without spin–orbit coupling, which is strong on Ta, and can change which is lowest."], "caution": "The crystal's structure or ground state is in some doubt; see the notes after the results.", "structure": {"cell": {"a": 3.357, "c": 25.005}, "sites": [["Ta", "1a", 0, 0, 0], ["Ta", "1b", 0, 0, 0.5], ["Ta", "2h", "1/3", "2/3", 0.2456], ["Se", "2h", "1/3", "2/3", 0.4321], ["S", "2g", 0, 0, 0.1838], ["S", "2g", 0, 0, 0.3075], ["S", "2h", "1/3", "2/3", 0.0618]], "relaxed_in": "r²SCAN+rVV10", "starting_structure": "a calculated one from the Alexandria database"}, "values": {"mean_charges_e": {"Ta": 1.81, "Se": -0.78, "S": -0.94}, "charges_of_unlike_sites_e": {"Ta1": 1.88, "Ta2": 1.61, "Ta3": 1.87}, "mean_basin_volumes_Å3": {"Ta": 12.9, "Se": 25.4, "S": 23.6}}, "ground_state": {"method": "r²SCAN+rVV10", "program": "our DFT code", "energy_above_hull_meV_per_atom": 13, "magnetic_order": "ferromagnetic", "kind_of_order_is_decided_in_this_method": false}, "notes_on_the_results": {"notes": ["The remaining notes are on the crystal's structure and ground state.", "The magnetic order is undecided, since the lowest states are too close to rank with confidence. DFT often gives a metal weak moments that the real one lacks, so this one's may not be real.", "Spin–orbit coupling takes the ground state's density of states at the Fermi level from 0.47 to 0.61 per eV per atom."]}, "run_times": {"this_property": ["Our DFT code, r²SCAN+rVV10 single point with Bader charges (12 atoms, 450 k-points, spin-polarised): 57 s on 16 vCPUs (AMD EPYC)."]}}